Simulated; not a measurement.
{"material": "HfOs on H-terminated diamond(110)", "family": "contacts to diamond", "design": {"semiconductor": "diamond", "face": "(110)", "contact": "HfOs", "termination": "H"}, "name": "HfOs on H-terminated diamond(110)", "semiconductor": "diamond", "semiconductor_face": "(110)", "contact": "HfOs", "contact_structure": "relaxed from COD 1523505", "contact_space_group": "Pm-3m", "spin": "none, so any magnetic order is left out", "terminating_element": "H", "segregated_element": null, "method": "Periodic cells of alternating semiconductor and contact, each with two interfaces and its own orientation of the contact, which takes the strain. The learned potential PET-MAD chose each cell's endings and arrangement. Our DFT code then relaxed all but the semiconductor's middle in r²SCAN (PAW, 480 eV). A barrier joins r²SCAN's Fermi level to the bulk's HSE06 band edges through the electrostatic potential in that middle, with spin–orbit coupling in the valence edge. It and the interface energy are means of the cell's two interfaces. The interface energy is against the bulk semiconductor and the strained contact, whose strain energy is the learned potential's, at the chemical potentials given, which are in the middle of any range that is left free, and against the pure element for any added atoms. That with no reservoir has each cell at the potentials that favour it least, of those that the two crystals allow. A relaxation has settled once its forces are under 0.12 eV/Å and the next step promises under 0.03 eV, or once they are under 0.35 eV/Å and two steps have gained under 0.03 eV.", "check_against_measurements": {"summary": "This method failed its comparison with measurements on such contacts. Against published hole barriers of 38 contacts on bare or terminated diamond, it was 0.62 eV off (root mean square), and 0.31 eV too high on average. The difference between two contacts or terminations was 0.66 eV off, which ties with the 0.67 eV of predicting none. Compounds and interface energies are unchecked. That comparison came before terminated faces were made to keep their order, and a rerun of most of those cases was no better. The calculated gap is 5.30 eV, against a measured 5.47 (as quoted by Baumann and Nemanich, Journal of Applied Physics 83, 2072, 1998). So these values are this method's, and aren't known to be a real contact's.", "properties": {}}, "notes": ["with one cell, the barrier is that of the arrangement found, and another search could give a different one", "every interface is clean and at 0 K; the search lets the outer 3 to 4 Å of each crystal mix, which for a reactive metal can take up most or all of the contact, as that may be only 11 Å thick", "the search is short and can miss the lowest arrangement, and the barriers have no image lowering or band bending", "the k-mesh is shifted to leave out the zone's centre, so states at a band's very edge aren't sampled; a negative barrier means that the Fermi level lies in the band, and its size is rough", "VASP supplied the band edges' small steps from the k-mesh to the true extrema, and the spin–orbit shift", "each face has one terminating atom for each of its outer atoms, and the search favoured arrangements that keep that layer on it under the contact"], "caution": "Some of these results are doubtful; see the notes after them.", "electron_barrier_eV": 4.83, "hole_barrier_eV": 0.46, "hse06_band_gap_eV": 5.3, "interface_energy_J_per_m2": 1.77, "interface_energy_with_no_reservoir_J_per_m2": 2.35, "values_are": "means over the cells", "cells_without_a_result": 0, "barrier_standard_error_eV": 0.14, "barrier_standard_error_is": "from the 0.14 eV by which such a contact's cells usually scatter", "chemical_potentials_against_the_elements_eV": {"C": 0.0, "Hf": -0.77, "Os": -0.77}, "cells": [{"contact_face": "(100)", "contact_strains_percent": [4.1, -1.8], "area_angstrom2": 53.8, "formula": "C180H24Hf25Os20", "electron_barrier_eV": 4.83, "hole_barrier_eV": 0.46, "interface_energy_J_per_m2": 1.77, "rough_electron_barriers_at_the_semiconductors_upper_and_lower_faces_from_the_field_in_its_middle_eV": [4.75, 4.91], "k_mesh": [4, 4, 1], "largest_force_eV_per_angstrom": 0.137, "relaxation_settled": true, "thickest_mixed_layer_angstrom": 0.0, "contact_atoms": 45, "contact_atoms_over_3.6_angstrom_from_the_semiconductors": 45, "structure_from_the_learned_potential": {"lattice_angstrom": [[0.0, 7.121, 0.0], [-7.553, 0.0, 0.0], [1.119, -1.525, 37.048]], "species": ["Hf", "Hf", "Hf", "Hf", "Hf", "Os", "Os", "Os", "Os", "Os", "Hf", "Hf", "Hf", "Hf", "Hf", "H", "H", "H", "H", "H", "H", "H", "H", "H", "H", "H", "H", "C", "C", "C", "C", "C", "C", "C", "C", "C", "C", "C", "C", "C", "C", "C", "C", "C", "C", "C", "C", "C", "C", "C", "C", "C", "C", "C", "C", "C", "C", "C", "C", "C", "C", "C", "C", "C", "C", "C", "C", "C", "C", "C", "C", "C", "C", "C", "C", "C", "C", "C", "C", "C", "C", "C", "C", "C", "C", "C", "C", "C", "C", "C", "C", "C", "C", "C", "C", "C", "C", "C", "C", "C", "C", "C", "C", "C", "C", "C", "C", "C", "C", "C", "C", "C", "C", "C", "C", "C", "C", "C", "C", "C", "C", "C", "C", "C", "C", "C", "C", "C", "C", "C", "C", "C", "C", "C", "C", "C", "C", "C", "C", "C", "C", "C", "C", "C", "C", "C", "C", "C", "C", "C", "C", "C", "C", "C", "C", "C", "C", "C", "C", "C", "C", "C", "C", "C", "C", "C", "C", "C", "C", "C", "C", "C", "C", "C", "C", "C", "C", "C", "C", "C", "C", "C", "C", "C", "C", "C", "C", "C", "C", "C", "C", "C", "C", "C", "C", "C", "C", "C", "C", "C", "C", "C", "C", "C", "C", "C", "C", "H", "H", "H", "H", "H", "H", "H", "H", "H", "H", "H", "H", "Hf", "Hf", "Hf", "Hf", "Hf", "Os", "Os", "Os", "Os", "Os", "Hf", "Hf", "Hf", "Hf", "Hf", "Os", "Os", "Os", "Os", "Os", "Hf", "Hf", "Hf", "Hf", "Hf", "Os", "Os", "Os", "Os", "Os"], "cartesian_positions_angstrom": [[-2.669, 2.278, -14.715], [-1.156, 6.551, -14.714], [-4.181, 5.126, -14.714], [-7.199, 3.702, -14.713], [-5.69, 0.853, -14.711], [-3.423, 0.138, -12.974], [-1.91, 4.415, -12.974], [-4.938, 2.985, -12.969], [-0.4, 1.565, -12.967], [-6.447, 5.838, -12.963], [-2.668, 2.277, -11.545], [-4.172, 5.137, -11.539], [-1.163, 6.53, -11.531], [-7.207, 3.686, -11.523], [-5.698, 0.855, -11.517], [-5.021, 6.555, -9.089], [-1.277, 5.026, -9.085], [-6.287, 5.04, -9.078], [-3.772, 1.465, -9.081], [-1.257, 1.473, -9.085], [-6.313, 1.486, -9.08], [-2.504, 2.981, -9.08], [-5.035, 2.992, -9.077], [-7.547, 6.529, -9.074], [-2.526, 6.546, -9.08], [-3.748, 5.043, -9.069], [-0.021, 2.955, -9.068], [-6.297, 4.435, -8.151], [-5.039, 3.584, -8.153], [-5.032, 0.03, -8.148], [-6.298, 0.866, -8.151], [-0.008, 3.588, -8.148], [-1.263, 0.877, -8.153], [-7.56, 0.022, -8.146], [-1.265, 4.439, -8.148], [-3.776, 4.422, -8.143], [-3.771, 0.871, -8.142], [-2.514, 3.585, -8.145], [-2.516, 0.023, -8.145], [-7.549, 2.669, -6.921], [-6.293, 1.785, -6.924], [-3.78, 5.342, -6.921], [-5.036, 6.23, -6.923], [-5.036, 2.669, -6.923], [-6.292, 5.344, -6.917], [-1.26, 5.351, -6.921], [-3.779, 1.785, -6.918], [-1.256, 1.79, -6.926], [-7.55, 6.227, -6.919], [-2.519, 2.665, -6.925], [-2.523, 6.226, -6.921], [-7.555, 3.565, -5.661], [-6.301, 0.89, -5.663], [-3.772, 4.449, -5.66], [-5.038, 0.005, -5.663], [-6.294, 4.45, -5.657], [-3.775, 0.89, -5.659], [-1.261, 4.454, -5.664], [-5.034, 3.563, -5.664], [-2.516, -0.001, -5.661], [-2.515, 3.557, -5.662], [-1.262, 0.896, -5.666], [-7.559, -0.0, -5.659], [-7.551, 2.672, -4.405], [-5.034, 6.236, -4.405], [-6.293, 1.781, -4.404], [-6.291, 5.344, -4.402], [-2.517, 2.67, -4.403], [-3.777, 1.782, -4.403], [-3.778, 5.341, -4.404], [-5.036, 2.673, -4.406], [-2.519, 6.232, -4.404], [-1.256, 1.781, -4.404], [-1.26, 5.342, -4.403], [-7.552, 6.231, -4.403], [0.0, 0.0, -3.147], [-1.259, 4.451, -3.147], [0.0, 3.561, -3.147], [-1.259, 0.89, -3.147], [-5.036, 0.0, -3.147], [-6.294, 4.451, -3.147], [-5.036, 3.561, -3.147], [-6.294, 0.89, -3.147], [-2.518, 0.0, -3.147], [-3.777, 4.451, -3.147], [-2.518, 3.561, -3.147], [-3.777, 0.89, -3.147], [-6.294, 1.78, -1.888], [0.0, 6.231, -1.888], [-6.294, 5.341, -1.888], [0.0, 2.67, -1.888], [-3.777, 1.78, -1.888], [-5.036, 6.231, -1.888], [-3.777, 5.341, -1.888], [-5.036, 2.67, -1.888], [-1.259, 1.78, -1.888], [-2.518, 6.231, -1.888], [-1.259, 5.341, -1.888], [-2.518, 2.67, -1.888], [-5.036, 3.561, -0.629], [-6.294, 0.89, -0.629], [-5.036, 0.0, -0.629], [-6.294, 4.451, -0.629], [-2.518, 3.561, -0.629], [-3.777, 0.89, -0.629], [-2.518, 0.0, -0.629], [-3.777, 4.451, -0.629], [0.0, 3.561, -0.629], [-1.259, 0.89, -0.629], [0.0, 0.0, -0.629], [-1.259, 4.451, -0.629], [-3.777, 5.341, 0.629], [-5.036, 2.67, 0.629], [-3.777, 1.78, 0.629], [-5.036, 6.231, 0.629], [-1.259, 5.341, 0.629], [-2.518, 2.67, 0.629], [-1.259, 1.78, 0.629], [-2.518, 6.231, 0.629], [-6.294, 5.341, 0.629], [-7.553, 2.67, 0.629], [-6.294, 1.78, 0.629], [-7.553, 6.231, 0.629], [-2.518, 0.0, 1.888], [-3.777, 4.451, 1.888], [-2.518, 3.561, 1.888], [-3.777, 0.89, 1.888], [0.0, 0.0, 1.888], [-1.259, 4.451, 1.888], [0.0, 3.561, 1.888], [-1.259, 0.89, 1.888], [-5.036, 0.0, 1.888], [-6.294, 4.451, 1.888], [-5.036, 3.561, 1.888], [-6.294, 0.89, 1.888], [-1.259, 1.78, 3.147], [-2.518, 6.231, 3.147], [-1.259, 5.341, 3.147], [-2.518, 2.67, 3.147], [-6.294, 1.78, 3.147], [-7.553, 6.231, 3.147], [-6.294, 5.341, 3.147], [-7.553, 2.67, 3.147], [-3.777, 1.78, 3.147], [-5.036, 6.231, 3.147], [-3.777, 5.341, 3.147], [-5.036, 2.67, 3.147], [-3.775, 4.452, 4.406], [-1.258, 4.45, 4.404], [-2.517, 3.561, 4.401], [-5.032, 3.56, 4.402], [0.004, 3.562, 4.402], [-2.516, -0.001, 4.402], [-6.29, 4.451, 4.404], [-3.775, 0.889, 4.405], [-0.003, -0.0, 4.403], [-6.296, 0.888, 4.403], [-5.035, 0.0, 4.403], [-1.26, 0.892, 4.406], [-2.518, 2.673, 5.659], [-1.257, 5.343, 5.66], [0.001, 2.673, 5.659], [-3.776, 5.343, 5.663], [0.001, 6.234, 5.66], [-3.774, 1.781, 5.662], [-2.517, 6.231, 5.659], [-1.258, 1.785, 5.662], [-6.294, 5.344, 5.659], [-6.294, 1.783, 5.657], [-5.033, 2.67, 5.658], [-5.034, 6.233, 5.66], [-1.262, 4.452, 6.916], [-0.0, 3.567, 6.913], [0.003, 7.125, 6.916], [-1.255, 0.893, 6.918], [-6.292, 4.454, 6.917], [-3.771, 0.888, 6.917], [-5.035, 7.128, 6.913], [-6.294, 0.896, 6.914], [-2.511, 0.003, 6.915], [-3.779, 4.452, 6.92], [-2.52, 3.565, 6.916], [-5.036, 3.562, 6.915], [0.002, 6.23, 8.175], [0.0, 2.674, 8.175], [-1.258, 5.35, 8.173], [-2.516, 2.669, 8.179], [-6.294, 1.791, 8.173], [-5.035, 6.232, 8.175], [-1.256, 1.788, 8.178], [-2.516, 6.234, 8.178], [-6.293, 5.348, 8.178], [-5.032, 2.669, 8.176], [-3.774, 1.785, 8.174], [-3.775, 5.351, 8.179], [0.002, 0.027, 9.399], [-6.299, 0.878, 9.397], [-7.547, 3.59, 9.401], [-1.254, 4.437, 9.4], [-5.031, 3.589, 9.397], [-5.04, 0.037, 9.395], [-6.288, 4.433, 9.401], [-2.517, 3.593, 9.404], [-3.777, 4.437, 9.408], [-1.256, 0.871, 9.406], [-3.776, 0.878, 9.408], [-2.518, 0.026, 9.412], [-1.262, 5.05, 10.33], [-5.067, 6.531, 10.32], [-1.241, 1.499, 10.329], [-2.496, 2.961, 10.328], [0.003, 2.994, 10.333], [-3.774, 1.47, 10.332], [-6.306, 1.48, 10.333], [-2.526, 6.54, 10.338], [-6.274, 5.029, 10.338], [-7.54, 6.56, 10.337], [-5.026, 2.996, 10.339], [-3.788, 5.037, 10.348], [-3.06, 3.595, 12.757], [-1.552, 0.766, 12.759], [-0.039, 5.046, 12.761], [-4.586, 6.432, 12.773], [-6.093, 2.175, 12.777], [-0.798, 2.887, 14.201], [-2.305, 5.736, 14.202], [-3.814, 1.467, 14.206], [-5.33, 4.315, 14.209], [-6.842, 0.037, 14.208], [-3.061, 3.601, 15.945], [-1.553, 0.752, 15.946], [-0.042, 5.024, 15.946], [-4.57, 6.449, 15.947], [-6.082, 2.176, 15.948], [-5.326, 4.311, 17.514], [-3.815, 1.463, 17.514], [-2.304, 5.735, 17.514], [-0.794, 2.887, 17.513], [-6.836, 0.038, 17.514], [-6.08, 2.176, 19.14], [-4.569, 6.449, 19.141], [-3.058, 3.6, 19.14], [-1.547, 0.752, 19.14], [-0.037, 5.024, 19.14], [-5.324, 4.311, 20.767], [-3.814, 1.462, 20.767], [-2.303, 5.735, 20.766], [-0.793, 2.887, 20.766], [-6.834, 0.038, 20.767]]}, "structure_relaxed_in_r2scan": {"lattice_angstrom": [[0.0, 7.121, 0.0], [-7.553, 0.0, 0.0], [1.075, -1.557, 39.105]], "species": ["Hf", "Hf", "Hf", "Hf", "Hf", "Os", "Os", "Os", "Os", "Os", "Hf", "Hf", "Hf", "Hf", "Hf", "H", "H", "H", "H", "H", "H", "H", "H", "H", "H", "H", "H", "C", "C", "C", "C", "C", "C", "C", "C", "C", "C", "C", "C", "C", "C", "C", "C", "C", "C", "C", "C", "C", "C", "C", "C", "C", "C", "C", "C", "C", "C", "C", "C", "C", "C", "C", "C", "C", "C", "C", "C", "C", "C", "C", "C", "C", "C", "C", "C", "C", "C", "C", "C", "C", "C", "C", "C", "C", "C", "C", "C", "C", "C", "C", "C", "C", "C", "C", "C", "C", "C", "C", "C", "C", "C", "C", "C", "C", "C", "C", "C", "C", "C", "C", "C", "C", "C", "C", "C", "C", "C", "C", "C", "C", "C", "C", "C", "C", "C", "C", "C", "C", "C", "C", "C", "C", "C", "C", "C", "C", "C", "C", "C", "C", "C", "C", "C", "C", "C", "C", "C", "C", "C", "C", "C", "C", "C", "C", "C", "C", "C", "C", "C", "C", "C", "C", "C", "C", "C", "C", "C", "C", "C", "C", "C", "C", "C", "C", "C", "C", "C", "C", "C", "C", "C", "C", "C", "C", "C", "C", "C", "C", "C", "C", "C", "C", "C", "C", "C", "C", "C", "C", "C", "C", "C", "C", "C", "C", "C", "C", "C", "H", "H", "H", "H", "H", "H", "H", "H", "H", "H", "H", "H", "Hf", "Hf", "Hf", "Hf", "Hf", "Os", "Os", "Os", "Os", "Os", "Hf", "Hf", "Hf", "Hf", "Hf", "Os", "Os", "Os", "Os", "Os", "Hf", "Hf", "Hf", "Hf", "Hf", "Os", "Os", "Os", "Os", "Os"], "cartesian_positions_angstrom": [[-2.69, 2.281, -15.87], [-1.18, 6.554, -15.87], [-4.201, 5.129, -15.87], [-7.223, 3.706, -15.869], [-5.711, 0.858, -15.869], [-3.443, 0.144, -14.176], [-1.934, 4.418, -14.176], [-4.953, 2.993, -14.173], [-0.423, 1.569, -14.176], [-6.464, 5.842, -14.175], [-2.68, 2.277, -12.708], [-4.193, 5.128, -12.706], [-1.171, 6.553, -12.707], [-7.214, 3.705, -12.708], [-5.703, 0.855, -12.705], [-5.035, 6.547, -9.076], [-1.26, 5.022, -9.079], [-6.296, 5.026, -9.08], [-3.777, 1.462, -9.077], [-1.257, 1.463, -9.078], [-6.297, 1.464, -9.077], [-2.519, 2.989, -9.078], [-5.036, 2.989, -9.081], [-7.551, 6.546, -9.076], [-2.52, 6.548, -9.076], [-3.777, 5.022, -9.079], [0.0, 2.986, -9.078], [-6.295, 4.435, -8.161], [-5.036, 3.58, -8.162], [-5.035, 0.018, -8.159], [-6.295, 0.872, -8.16], [0.001, 3.579, -8.161], [-1.258, 0.871, -8.16], [-7.553, 0.017, -8.158], [-1.258, 4.432, -8.16], [-3.777, 4.432, -8.16], [-3.776, 0.872, -8.158], [-2.518, 3.58, -8.16], [-2.518, 0.019, -8.158], [-7.553, 2.668, -6.929], [-6.294, 1.784, -6.928], [-3.776, 5.343, -6.928], [-5.034, 6.228, -6.929], [-5.035, 2.668, -6.93], [-6.294, 5.344, -6.929], [-1.259, 5.344, -6.929], [-3.776, 1.784, -6.928], [-1.258, 1.783, -6.929], [-7.553, 6.228, -6.928], [-2.517, 2.668, -6.929], [-2.518, 6.228, -6.928], [-7.553, 3.56, -5.666], [-6.294, 0.892, -5.666], [-3.777, 4.452, -5.666], [-5.036, -0.0, -5.667], [-6.294, 4.453, -5.666], [-3.777, 0.892, -5.665], [-1.259, 4.452, -5.666], [-5.036, 3.56, -5.666], [-2.518, 0.0, -5.666], [-2.518, 3.56, -5.665], [-1.258, 0.891, -5.667], [-7.552, -0.002, -5.665], [-7.554, 2.67, -4.407], [-5.035, 6.232, -4.408], [-6.294, 1.781, -4.407], [-6.293, 5.34, -4.406], [-2.517, 2.67, -4.406], [-3.777, 1.78, -4.406], [-3.776, 5.341, -4.407], [-5.035, 2.672, -4.407], [-2.516, 6.232, -4.407], [-1.259, 1.778, -4.407], [-1.259, 5.339, -4.407], [-7.553, 6.23, -4.406], [0.0, 0.0, -3.147], [-1.259, 4.451, -3.147], [0.0, 3.561, -3.147], [-1.259, 0.89, -3.147], [-5.036, 0.0, -3.147], [-6.294, 4.451, -3.147], [-5.036, 3.561, -3.147], [-6.294, 0.89, -3.147], [-2.518, 0.0, -3.147], [-3.777, 4.451, -3.147], [-2.518, 3.561, -3.147], [-3.777, 0.89, -3.147], [-6.294, 1.78, -1.888], [0.0, 6.231, -1.888], [-6.294, 5.341, -1.888], [0.0, 2.67, -1.888], [-3.777, 1.78, -1.888], [-5.036, 6.231, -1.888], [-3.777, 5.341, -1.888], [-5.036, 2.67, -1.888], [-1.259, 1.78, -1.888], [-2.518, 6.231, -1.888], [-1.259, 5.341, -1.888], [-2.518, 2.67, -1.888], [-5.036, 3.561, -0.629], [-6.294, 0.89, -0.629], [-5.036, 0.0, -0.629], [-6.294, 4.451, -0.629], [-2.518, 3.561, -0.629], [-3.777, 0.89, -0.629], [-2.518, 0.0, -0.629], [-3.777, 4.451, -0.629], [0.0, 3.561, -0.629], [-1.259, 0.89, -0.629], [0.0, 0.0, -0.629], [-1.259, 4.451, -0.629], [-3.777, 5.341, 0.629], [-5.036, 2.67, 0.629], [-3.777, 1.78, 0.629], [-5.036, 6.231, 0.629], [-1.259, 5.341, 0.629], [-2.518, 2.67, 0.629], [-1.259, 1.78, 0.629], [-2.518, 6.231, 0.629], [-6.294, 5.341, 0.629], [-7.553, 2.67, 0.629], [-6.294, 1.78, 0.629], [-7.553, 6.231, 0.629], [-2.518, 0.0, 1.888], [-3.777, 4.451, 1.888], [-2.518, 3.561, 1.888], [-3.777, 0.89, 1.888], [0.0, 0.0, 1.888], [-1.259, 4.451, 1.888], [0.0, 3.561, 1.888], [-1.259, 0.89, 1.888], [-5.036, 0.0, 1.888], [-6.294, 4.451, 1.888], [-5.036, 3.561, 1.888], [-6.294, 0.89, 1.888], [-1.259, 1.78, 3.147], [-2.518, 6.231, 3.147], [-1.259, 5.341, 3.147], [-2.518, 2.67, 3.147], [-6.294, 1.78, 3.147], [-7.553, 6.231, 3.147], [-6.294, 5.341, 3.147], [-7.553, 2.67, 3.147], [-3.777, 1.78, 3.147], [-5.036, 6.231, 3.147], [-3.777, 5.341, 3.147], [-5.036, 2.67, 3.147], [-3.776, 4.452, 4.406], [-1.259, 4.45, 4.406], [-2.518, 3.561, 4.405], [-5.034, 3.562, 4.405], [-0.0, 3.561, 4.406], [-2.518, 0.001, 4.404], [-6.294, 4.449, 4.405], [-3.776, 0.89, 4.404], [-0.001, 0.0, 4.406], [-6.295, 0.89, 4.406], [-5.035, 0.002, 4.405], [-1.259, 0.89, 4.406], [-2.518, 2.67, 5.664], [-1.26, 5.342, 5.664], [-0.0, 2.671, 5.664], [-3.776, 5.341, 5.665], [0.0, 6.23, 5.664], [-3.776, 1.779, 5.663], [-2.518, 6.232, 5.663], [-1.259, 1.78, 5.664], [-6.294, 5.341, 5.662], [-6.293, 1.782, 5.663], [-5.034, 2.672, 5.664], [-5.035, 6.232, 5.663], [-1.258, 4.452, 6.923], [0.0, 3.56, 6.923], [0.001, 7.121, 6.922], [-1.258, 0.892, 6.924], [-6.294, 4.452, 6.921], [-3.776, 0.891, 6.922], [-5.036, 7.122, 6.923], [-6.294, 0.893, 6.923], [-2.517, 0.001, 6.921], [-3.777, 4.452, 6.924], [-2.517, 3.562, 6.921], [-5.036, 3.561, 6.922], [-0.0, 6.229, 8.185], [-0.002, 2.669, 8.186], [-1.26, 5.344, 8.187], [-2.518, 2.671, 8.185], [-6.294, 1.786, 8.187], [-5.035, 6.228, 8.185], [-1.261, 1.786, 8.185], [-2.518, 6.229, 8.183], [-6.294, 5.345, 8.185], [-5.034, 2.669, 8.186], [-3.775, 1.785, 8.184], [-3.776, 5.343, 8.188], [-0.0, 0.019, 9.416], [-6.295, 0.872, 9.417], [-7.554, 3.58, 9.418], [-1.26, 4.432, 9.417], [-5.036, 3.581, 9.416], [-5.036, 0.021, 9.415], [-6.295, 4.432, 9.416], [-2.518, 3.581, 9.417], [-3.776, 4.432, 9.418], [-1.26, 0.87, 9.414], [-3.777, 0.872, 9.414], [-2.518, 0.02, 9.415], [-1.263, 5.023, 10.337], [-5.036, 6.55, 10.338], [-1.26, 1.464, 10.334], [-2.517, 2.988, 10.337], [-0.003, 2.988, 10.337], [-3.776, 1.462, 10.335], [-6.296, 1.464, 10.339], [-2.518, 6.548, 10.333], [-6.292, 5.024, 10.336], [-7.552, 6.546, 10.334], [-5.034, 2.99, 10.337], [-3.774, 5.025, 10.337], [-3.132, 3.571, 13.656], [-1.624, 0.729, 13.656], [-0.115, 5.0, 13.654], [-4.639, 6.422, 13.656], [-6.151, 2.151, 13.657], [-0.86, 2.862, 15.124], [-2.372, 5.71, 15.123], [-3.884, 1.435, 15.125], [-5.394, 4.283, 15.124], [-6.902, 0.011, 15.122], [-3.126, 3.572, 16.818], [-1.614, 0.723, 16.818], [-0.103, 4.996, 16.818], [-4.636, 6.42, 16.818], [-6.147, 2.147, 16.818], [-5.392, 4.284, 18.407], [-3.881, 1.436, 18.406], [-2.37, 5.708, 18.406], [-0.86, 2.86, 18.406], [-6.902, 0.011, 18.406], [-6.147, 2.148, 20.028], [-4.636, 6.42, 20.028], [-3.126, 3.572, 20.027], [-1.616, 0.724, 20.027], [-0.105, 4.996, 20.027], [-5.392, 4.285, 21.651], [-3.882, 1.436, 21.651], [-2.371, 5.709, 21.65], [-0.86, 2.86, 21.65], [-6.903, 0.012, 21.65]]}}], "notes_on_the_results": {"notes": ["at hole barriers under 0.59 eV the Fermi level is inside r²SCAN's own valence band, whose holes may hold the barrier up", "the search could add or remove atoms at the chemical potentials given, as if from a reservoir, and the interface energy includes what that gained; had the two crystals been their only source, with pure elements left over, the same cells would give 2.35 J/m², or less if those elements reacted in turn"]}, "run_times": ["structure search with the learned potential PET-MAD, 2 runs (120 to 249 atoms): 593 to 1,564 s each on 16 vCPUs (AMD EPYC).", "r²SCAN relaxation in our DFT code (249 atoms): 1,106 s on 16 vCPUs (AMD EPYC).", "r²SCAN single point in our DFT code (249 atoms): 788 s on 16 vCPUs (AMD EPYC)."]}